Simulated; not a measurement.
{"material": "amorphous Ge₂₇Si₅Se₄₇Te₂₁", "nominal_atomic_percent": {"Ge": 27.0, "Se": 47.0, "Si": 5.0, "Te": 21.0}, "how_its_cells_were_made": "A learned potential (a NEP) cooled 6 melts of about 100 atoms (starting temperature 1200 K) at 0.7 K/ps, under 0.3 GPa, and another, PET-MAD, annealed them. VASP, in r²SCAN+rVV10 without spin, then relaxed each glass's atoms and volume at 0 K. The melts were cooled under a load, which was chosen to bring six trial glasses near their measured densities. So fast a quench leaves more disorder than a real glass has, and the composition may really crystallise or unmix.", "cell": "Number 5 of 6. One cell's values scatter about the glass's.", "atoms_in_the_cell": {"Ge": 27, "Se": 47, "Si": 5, "Te": 21}, "structure": {"method": "A learned potential's quench, last relaxed in r²SCAN+rVV10 by our DFT code.", "cubic_cell_side_angstrom": 14.801, "positions_angstrom": {"Ge": [[6.69, 10.68, 0.04], [4.41, 9.44, 8.38], [9.05, 10.51, 2.01], [10.65, 8.68, 10.08], [0.07, 5.31, 1.28], [7.18, 3.98, 0.99], [1.25, 4.6, 5.01], [8.49, 13.28, 8.86], [2.52, 10.47, 5.35], [2.77, 1.87, 6.58], [10.9, 13.13, 3.48], [11.98, 4.0, 11.71], [0.82, 8.57, 3.48], [6.08, 6.38, 6.83], [7.16, 11.03, 9.4], [7.92, 4.14, 12.31], [13.76, 8.63, 11.36], [9.84, 5.19, 11.07], [10.07, 0.92, 7.24], [4.71, 11.77, 11.41], [8.48, 0.62, 4.3], [0.29, 2.26, 13.7], [8.05, 6.86, 8.23], [7.66, 5.47, 3.67], [13.88, 7.21, 4.67], [12.57, 11.98, 11.21], [2.67, 14.72, 12.31]], "Se": [[9.27, 12.87, 5.23], [12.66, 7.6, 9.53], [11.3, 11.18, 2.19], [4.79, 0.88, 11.85], [6.38, 12.24, 13.08], [7.31, 12.1, 1.89], [11.39, 2.08, 8.83], [9.16, 8.95, 8.24], [1.47, 1.17, 10.63], [7.8, 0.54, 7.64], [0.4, 10.81, 4.3], [12.76, 13.87, 9.69], [4.28, 0.94, 8.15], [1.92, 5.53, 2.95], [4.01, 7.18, 7.75], [9.24, 14.28, 10.98], [12.66, 12.92, 13.35], [4.18, 12.02, 4.65], [8.76, 9.48, 14.69], [12.86, 5.18, 13.6], [5.54, 12.96, 9.58], [7.24, 2.65, 10.54], [2.94, 8.3, 4.48], [3.23, 4.18, 6.2], [0.14, 6.15, 6.47], [13.97, 4.22, 10.4], [1.74, 4.33, 13.29], [3.79, 4.14, 10.14], [11.68, 1.69, 12.43], [10.4, 1.91, 5.19], [6.29, 4.03, 7.26], [9.78, 7.43, 11.92], [14.46, 10.75, 10.51], [6.27, 10.23, 7.18], [7.75, 6.25, 1.43], [6.64, 6.42, 10.17], [8.72, 2.95, 14.25], [0.16, 2.84, 1.39], [10.45, 10.97, 10.72], [9.54, 5.86, 5.07], [8.43, 9.12, 3.85], [5.78, 6.6, 4.51], [4.77, 9.45, 10.8], [0.91, 7.35, 11.81], [1.9, 0.48, 14.43], [2.51, 12.36, 12.03], [7.26, 3.14, 3.25]], "Si": [[10.27, 7.8, 4.07], [5.99, 4.28, 9.52], [3.6, 1.85, 10.15], [14.78, 5.29, 12.28], [11.17, 0.56, 10.52]], "Te": [[14.47, 2.52, 4.72], [11.4, 7.3, 1.86], [1.09, 8.59, 0.83], [14.08, 10.96, 14.4], [10.95, 13.16, 7.33], [5.03, 8.86, 0.78], [12.76, 5.29, 3.21], [2.14, 10.56, 7.92], [13.14, 13.84, 4.52], [13.88, 14.27, 1.91], [11.99, 8.66, 5.69], [2.5, 13.62, 3.55], [4.82, 3.94, 14.8], [12.41, 1.75, 1.52], [0.27, 1.66, 7.27], [2.91, 10.61, 0.99], [3.59, 1.2, 4.2], [12.39, 8.99, 13.55], [9.84, 0.09, 1.87], [6.0, 5.76, 13.16], [9.87, 5.07, 8.48]]}}, "density": {"method": "The volume that VASP's r²SCAN+rVV10 gave after the learned potential's quench.", "known_error": "It was about 4% under the measured density in 32 chalcogenide glasses and films.", "g_per_cm3": 4.35}, "thermal_conductivity": {"method": "Calculated by the harmonic theory of Allen and Feldman, in r²SCAN+rVV10 without spin, by our plane-wave PAW DFT code. That relaxed the cell's atoms again at its volume, to 0.003 eV/Å, and found its force constants by perturbation theory, at 300 eV and Γ. They were interpolated to 4×4×4 wavevectors, with the long-ranged forces of the Born charges. A mode's diffusivity sums its couplings to the others by the heat flux, and we gave that sum's delta function a Gaussian's standard deviation of 0.38 meV, which is four spacings of the lower half of the modes. The modes have Bose–Einstein statistics, and the structure is frozen at every temperature. Anharmonicity, the long free paths of sound waves, any electrons' heat and a film's interfaces are left out.", "known_error": "It usually reads low, and it failed its check on changes. For about 35 chalcogenide glasses and films at room temperature, it gave a median of about 0.75 of the measured value, and 0.6 to 1.15 for eight in ten. Most bulk selenides read about 0.7, as did Ge₂Sb₂Te₅, the best-measured film, while one laboratory's films and two Te-rich glasses mostly read high. It followed the changes among bulk Ge–Ga–Se glasses, but among like tellurides it did worse than assuming none. Other temperatures are unchecked, and many such glasses soften or crystallise below 600 K.", "at_300_k_w_per_m_k": 0.126, "along_x_y_and_z_at_300_k_w_per_m_k": [0.112, 0.138, 0.129], "by_temperature_w_per_m_k": {"100 K": 0.114, "150 K": 0.121, "200 K": 0.124, "250 K": 0.125, "300 K": 0.126, "400 K": 0.127, "500 K": 0.127, "600 K": 0.127}}, "dielectric_response": {"method": "Perturbation theory in r²SCAN+rVV10 by our DFT code, on one shifted k-point, with the ions' part from the harmonic modes at Γ. One soft mode can dominate that part in a cell.", "known_error": "These weren't checked against measurements, and defect levels in a quenched cell's gap can inflate them. In 99 chalcogenide cells the electronic constant was a median 6% above that of a method in VASP, and the static one 9%.", "electronic_dielectric_constant": 7.5, "static_dielectric_constant": 11.9, "mean_born_charges_e": {"Ge": 2.23, "Se": -1.47, "Si": 2.32, "Te": -0.14}}, "run_times": ["r²SCAN+rVV10 relaxation, perturbation theory with a field and Allen–Feldman sums in our DFT code (100 atoms): 1,148 s on 16 vCPUs (AMD EPYC)."]}